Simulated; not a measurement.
{"material": "amorphous Ge₅₀As₁₇Se₂₄Te₉", "nominal_atomic_percent": {"As": 17.0, "Ge": 50.0, "Se": 24.0, "Te": 9.0}, "how_its_cells_were_made": "A learned potential (a NEP) cooled 6 melts of about 100 atoms (starting temperature 1200 K) at 0.7 K/ps, under 0.3 GPa, and another, PET-MAD, annealed them. VASP, in r²SCAN+rVV10 without spin, then relaxed each glass's atoms and volume at 0 K. The melts were cooled under a load, which was chosen to bring six trial glasses near their measured densities. So fast a quench leaves more disorder than a real glass has, and the composition may really crystallise or unmix.", "cells": 6, "density": {"method": "The volume that VASP's r²SCAN+rVV10 gave after the learned potential's quench.", "known_error": "It was about 4% under the measured density in 32 chalcogenide glasses and films.", "g_per_cm3": 4.98}, "thermal_conductivity": {"method": "Calculated by the harmonic theory of Allen and Feldman, in r²SCAN+rVV10 without spin, by our plane-wave PAW DFT code. That relaxed each cell's atoms again at its volume, to 0.003 eV/Å, and found its force constants by perturbation theory, at 300 eV and Γ. They were interpolated to 4×4×4 wavevectors, with the long-ranged forces of the Born charges. Those forces are left out in cells 2, 3 and 6, where the filled and empty levels at that k-point, which may be a defect's, lie within 0.5 eV, and the levels there are smeared by 0.05 eV. A mode's diffusivity sums its couplings to the others by the heat flux, and we gave that sum's delta function a Gaussian's standard deviation of 0.42 to 0.49 meV, which is four spacings of the lower half of the modes. The modes have Bose–Einstein statistics, and the structure is frozen at every temperature. Anharmonicity, the long free paths of sound waves, any electrons' heat and a film's interfaces are left out.", "known_error": "It usually reads low, and it failed its check on changes. For about 35 chalcogenide glasses and films at room temperature, it gave a median of about 0.75 of the measured value, and 0.6 to 1.15 for eight in ten. Most bulk selenides read about 0.7, as did Ge₂Sb₂Te₅, the best-measured film, while one laboratory's films and two Te-rich glasses mostly read high. It followed the changes among bulk Ge–Ga–Se glasses, but among like tellurides it did worse than assuming none. Other temperatures are unchecked, and many such glasses soften or crystallise below 600 K.", "numerical_tests": "In tests on about ten chalcogenide cells, another k-point moved the value at 300 K by up to 4%, and the recommended 500 eV by about 1% at most. Leaving out the Born charges' forces lowered it by 2 to 6%. VASP's force constants, with our own sum, gave 7% more in one cell. Twice the atoms moved GeSe₂'s by −1 ± 3%.", "at_300_k_w_per_m_k": 0.204, "its_standard_error_over_the_cells": 0.004, "by_cell_at_300_k_w_per_m_k": {"1": 0.203, "2": 0.222, "3": 0.197, "4": 0.198, "5": 0.203, "6": 0.201}, "thermal_diffusivity_at_300_k_mm2_per_s": 0.137, "by_temperature_w_per_m_k": {"100 K": 0.181, "150 K": 0.194, "200 K": 0.2, "250 K": 0.203, "300 K": 0.204, "400 K": 0.206, "500 K": 0.207, "600 K": 0.207}}, "minimum_thermal_conductivity": {"method": "Cahill and Pohl's formula, for comparison, with the speeds of sound from Voigt's averages of VASP's r²SCAN+rVV10 elastic constants. For those a learned potential proposed how the ions follow a strain.", "known_error": "It reads high. For about 35 chalcogenides, the value at 300 K was a median 1.3 times the measured one, and 1.1 to 2.1 for eight in ten. Such cells' Young's moduli average about 14% under the measured ones, so the speeds are probably a little low.", "longitudinal_and_transverse_speeds_km_per_s": [3.06, 1.71], "at_300_k_w_per_m_k": 0.39, "at_high_temperature_w_per_m_k": 0.41}, "thermodynamics": {"method": "Our harmonic sums over the same r²SCAN+rVV10 modes of our DFT code, at constant volume.", "known_error": "They weren't checked against measurements. They leave out anharmonicity, expansion, the glass transition and the configurational entropy.", "heat_capacity_j_per_g_k": {"100 K": 0.216, "150 K": 0.26, "200 K": 0.281, "250 K": 0.292, "300 K": 0.298, "400 K": 0.305, "500 K": 0.308, "600 K": 0.31}, "vibrational_entropy_at_300_k_j_per_k_and_mole_of_atoms": 39.2, "zero_point_energy_mev_per_atom": 27.1}, "vibrations": {"method": "Our sums over the same harmonic r²SCAN+rVV10 modes and Allen–Feldman diffusivities of our DFT code, with the cells pooled. A participation ratio is 1 where all atoms share a mode's energy equally.", "known_error": "They weren't checked against measurements. In four cells of various glasses, VASP's wavenumbers agreed within about 5 cm⁻¹ (root mean square). So small a cell describes the lowest band poorly, and overstates a localised mode's participation ratio.", "columns": ["per cent of the modes", "their mean diffusivity in mm²/s", "per cent of the conductivity at 300 K", "their mean participation ratio at Γ", "per cent of the infrared intensity at Γ, by the Born charges of cells 1, 4 and 5"], "by_wavenumber_per_cm": {"0 to 20": [0.9, 0.962, 6.3, 0.22, 0.2], "20 to 40": [5.7, 0.387, 16.9, 0.39, 2.0], "40 to 60": [9.5, 0.275, 19.9, 0.43, 3.2], "60 to 80": [11.3, 0.22, 18.9, 0.5, 4.9], "80 to 100": [11.0, 0.173, 14.3, 0.5, 6.3], "100 to 120": [7.8, 0.127, 7.4, 0.43, 6.9], "120 to 140": [4.9, 0.084, 3.1, 0.32, 7.7], "140 to 160": [5.3, 0.067, 2.6, 0.26, 7.5], "160 to 180": [5.6, 0.052, 2.1, 0.23, 9.8], "180 to 200": [6.5, 0.048, 2.2, 0.24, 11.4], "200 to 220": [7.4, 0.035, 1.8, 0.22, 11.7], "220 to 240": [7.7, 0.034, 1.8, 0.2, 9.7], "240 to 260": [7.9, 0.031, 1.6, 0.18, 11.1], "260 to 280": [6.0, 0.021, 0.8, 0.13, 5.9], "280 to 300": [2.2, 0.007, 0.1, 0.06, 1.8], "300 to 320": [0.4, 0.002, 0.0, 0.04, 0.2]}}, "dielectric_response": {"method": "Perturbation theory in r²SCAN+rVV10 by our DFT code, on one shifted k-point, with the ions' part from the harmonic modes at Γ. One soft mode can dominate that part in a cell, so these are medians over cells 1, 4 and 5.", "known_error": "These weren't checked against measurements, and defect levels in a quenched cell's gap can inflate them. In 99 chalcogenide cells the electronic constant was a median 6% above that of a method in VASP, and the static one 9%. In cells 1, 4 and 5, the program warned that the k-points may be too few for this response.", "electronic_dielectric_constant": 15.8, "static_dielectric_constant": 26.5, "mean_born_charges_e": {"As": -0.79, "Ge": 1.63, "Se": -2.11, "Te": -1.95}}, "run_times": ["r²SCAN+rVV10 relaxation, perturbation theory with a field and Allen–Feldman sums in our DFT code, 3 runs (96 to 104 atoms): 766 to 1,061 s each on 16 vCPUs (AMD EPYC).", "r²SCAN+rVV10 relaxation, perturbation theory and Allen–Feldman sums in our DFT code, 3 runs (96 to 104 atoms): 759 to 949 s each on 16 vCPUs (AMD EPYC)."]}